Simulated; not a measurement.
{"property": "adsorption energy", "adsorbate": "TiCl4", "adsorbate_name": "titanium tetrachloride", "adsorbate_formula": "Cl4Ti", "surface": "bare Au(111)", "series": ["Adsorption of the compounds MCl4 on bare Au(111), changing the central atom M", "Adsorption of TiCl4 on the close-packed faces of bare metals, changing the metal"], "definition": "The energy of the slab with one adsorbate, less those of the relaxed clean slab and the free adsorbate, so that a negative one means binding. It has no zero-point, thermal or spin–orbit term.", "method": "Plane-wave PAW DFT, with a dipole correction and Gaussian smearing of 0.2 eV, extrapolated to none. r²SCAN+rVV10 relaxed the slabs at a cutoff of 570 eV with a shifted 2×2 mesh, and their energies are single points with a shifted 4×4 mesh. rev-vdW-DF2 and vdW-DF2 each relaxed the lowest structure and its references again, with no search of its own (so a looser form may be lower in it) and with the slab scaled to its own lattice, at 510 eV (570 for vdW-DF2). The free adsorbate is in a box, at Γ with 0.01 eV of smearing. The DFT code's cutoffs are the middle of a smooth edge, and its single points have its search for lower electronic states. The slab's runs have no spin, and that with the adsorbate was tested for a magnetic state.", "slab": "The slab was cut from the bulk crystal, with 4 atomic layers. The lowest 2 are held at the bulk's places. Its cell has 64 Au, and one adsorbate on one side, which is 0.86 per nm².", "search": "The learned potential PET-MAD with D3 and another learned potential proposed poses from 208 starts and 48 further moves. DFT took a few steps in 10 trials, and went on to relax 4. The search was for the whole molecule, and didn't look for its reactions, whose products may lie much lower. Starts were put in contact, so a barrier may lie between the gas and a structure here.", "known_errors": "Against 16 measured energies of NH₃ and small organic molecules on Cu, Ag, Au and Pt, r²SCAN+rVV10 failed our check. It missed them by 0.22 eV on average (31% of their mean), always binding too strongly, and changes between like cases by 0.22 eV (42%). The other methods' errors in the energies were 11% in rev-vdW-DF2, 34% in vdW-DF2 and 55% in RPBE (4 cases). None of those adsorbates had Cl or Ti. Against the RPA on its own structures, on Cu, Ru, Mo and TiN, r²SCAN+rVV10 bound molecules more strongly by 0.42 eV on average (44%, in 38 cases), and atoms and radicals by 0.45 eV (12%, in 17). rev-vdW-DF2 did so by 21% and 13%. In 70 random cases, two searches that were at least as thorough as this one differed by over 0.05 eV in five (by up to 1.2 eV, or about 50%), and in a sixth only one of them found a minimum with the molecule whole. So a lower structure is missed in a few per cent or more. In 25 cases, 1.3 to 2 times the area moved the energy by 0.02 eV on average (1%), and 0.19 at most. On ten metallic faces two more held layers moved CO's and O's energies by 0.06 eV on average (2%), and by 0.13 at most.", "notes": ["The slab lacks the real face's herringbone reconstruction."], "adsorption_energy_eV": {"r²SCAN+rVV10": -0.68, "rev-vdW-DF2": -0.49, "vdW-DF2": -0.45}, "agreement": "The 3 functionals agree on the sign. They span 0.23 eV, or 34% of r²SCAN+rVV10's value.", "log10_of_the_desorption_rate_per_s": {"about": "Only an estimate, which takes the binding energy for the barrier. Its prefactor of 1e16 per second is assumed, and could be off by two or three powers of ten. Each 0.1 eV of error in the energy is about another, and r²SCAN+rVV10 mostly binds too strongly, so the true rate is probably higher, and may lie outside the range. A reaction may come first.", "150 °C": {"r²SCAN+rVV10": 8, "range_over_the_functionals": [8, 11]}, "300 °C": {"r²SCAN+rVV10": 10, "range_over_the_functionals": [10, 12]}}, "in_r²SCAN+rVV10": {"geometry": {"about": "A bond here is a distance within 0.4 Å of the sum of two covalent radii, or 0.3 Å with H.", "binding": "No atom of it is within bonding distance of the surface, and it has no ordinary hydrogen bond.", "pair_that_comes_nearest_to_a_bond_ang": {"adsorbate Cl to surface Au": 3.13}, "height_of_its_lowest_Cl_over_the_outermost_Au_ang": 3.1, "its_most_changed_bonds_free_and_adsorbed_ang": {"Ti–Cl": [[2.172, 2.185], [2.172, 2.185], [2.172, 2.185], [2.172, 2.172]]}, "largest_move_in_the_slab_but_for_H_ang": {"Au": 0.02}, "shortest_distance_to_its_periodic_images_ang": 8.03}, "parts_of_the_energy_eV": {"straining_the_slab": 0.0, "straining_the_adsorbate": 0.0, "joining_the_two_in_those_shapes": -0.68}, "rVV10's_term_within_the_whole_eV": -0.47, "bader_charges_e": {"net_on_the_adsorbate's_atoms": -0.06}, "dipole_of_the_free_adsorbate_debye": 0.0, "work_function_clean_and_covered_eV": [5.26, 5.06], "d_band_centre_of_the_clean_site_from_the_fermi_level_eV": {"Au": -3.66}, "vibrations": {"about": "Harmonic and unscaled. The slab is fixed. Modes against the surface are rough, and those under 100 cm⁻¹ aren't listed.", "free_per_cm": [505, 502, 502, 384, 133, 133, 133, 113, 113], "adsorbed_per_cm": [500, 475, 474, 362, 133, 133, 116, 110, 110], "change_of_zero_point_energy_on_adsorption_eV": 0.0}, "other_relaxed_structures": [{"binding": "No atom of it is within bonding distance of the surface, and it has no ordinary hydrogen bond.", "energy_from_the_same_zero_eV": -0.65}], "structure": {"about": "In Å, from the slab's nearest atom, with z along the outward normal.", "cell_ang": [[11.597, 0.0, 0.0], [-5.799, 10.044, 0.0], [0.0, 0.0, 28.0]], "adsorbate": ["Ti 1.49 -0.86 3.85", "Cl 3.27 0.18 3.11", "Cl 1.50 -2.92 3.11", "Cl -0.29 0.16 3.11", "Cl 1.49 -0.86 6.02"], "nearest_atoms_of_the_slab": ["Au 0.00 0.00 0.00", "Au 2.91 0.00 0.00", "Au 1.46 -2.52 0.00", "Au 2.91 -5.03 0.01", "Au 5.81 0.00 0.01", "Au 4.36 2.51 0.01", "Au 0.00 -5.03 0.01", "Au -2.90 0.00 0.01", "Au -1.45 2.51 0.01", "Au 4.37 -2.52 0.01"]}}, "as_the_other_functionals_relaxed_it": {"rev-vdW-DF2": {"lattice_longer_by_percent": 0.8, "distance_from_its_Cl_to_Au_ang": 3.23}, "vdW-DF2": {"lattice_longer_by_percent": 6.2, "distance_from_its_Cl_to_Au_ang": 3.48}}, "orbital_levels_from_the_vacuum_eV": {"about": "An empty level within 1.2 eV of the vacuum is left out.", "r²SCAN+rVV10": {"free_adsorbate": {"highest_filled": -8.6, "lowest_empty": -4.53}}}, "runs_below": "They are those on the slab with its adsorbate, and any that ran out of memory. The references' had like inputs, and are left out with their warnings. The first steps were stopped after six on purpose, which the DFT code can call a failure.", "run_times": ["relaxations with a learned potential, and not DFT (69 atoms): 12 s on one shared H100.", "search for poses with the learned potential PET-MAD-S 1.6.0 and D3 (69 atoms): 528 s on 16 vCPUs (AMD EPYC).", "r²SCAN+rVV10 first steps from several poses in the DFT code, 3 runs (69 atoms): 656 to 1,318 s each on 8 vCPUs (AMD EPYC).", "r²SCAN+rVV10 relaxation, 3 runs (69 atoms): 104 to 143 s each on 8 vCPUs (AMD EPYC).", "r²SCAN+rVV10 forces at displaced structures, for vibrations, in the DFT code (69 atoms): 2,982 s on 8 vCPUs (AMD EPYC).", "r²SCAN+rVV10 single point (69 atoms): 520 s on 32 vCPUs (AMD EPYC).", "r²SCAN+rVV10 single point, 3 runs (69 atoms): 346 to 425 s each on 16 vCPUs (AMD EPYC).", "rev-vdW-DF2 relaxation (69 atoms): 444 s on 8 vCPUs (AMD EPYC).", "rev-vdW-DF2 single point (69 atoms): 122 s on 16 vCPUs (AMD EPYC).", "vdW-DF2 relaxation (69 atoms): 476 s on 8 vCPUs (AMD EPYC).", "vdW-DF2 single point (69 atoms): 140 s on 16 vCPUs (AMD EPYC)."]}